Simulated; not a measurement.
{"formula": "Cd0.629Zn0.371Se", "space_group": "F-43m", "property": "random alloy", "of": {"alloy": "Cd1-xZnxSe", "x": 0.371}, "method": {"name": "r²SCAN+rVV10 on a special quasirandom cell of 70 atoms, at 0 K and without the entropy of mixing; the gap is HSE06's without spin–orbit coupling, self-consistent on one k-point, plus what a dense mesh adds in the end members, and with degenerate band edges averaged", "program": "The DFT code, and icet 4.0 for the arrangement", "known_error": "In our tests on 14 alloys of tetrahedral semiconductors, the gap (with spin–orbit coupling, where that was calculated) was on average 0.2 eV narrower than the measured one (mostly at low temperature); outside the nitrides the bowing was on average 0.1 eV off, and usually too small; and six alloys' interaction parameters lay on average 0.03 eV from those fitted to phase diagrams, usually above."}, "notes": ["The gap with spin–orbit coupling is HSE06's, less the 0.12 eV that the coupling takes from the end members' gaps in r²SCAN+rVV10, in proportion.", "The distances are means over each shared site's 4 nearest atoms.", "The formation energy is relative to hcp Cd, hcp Zn and trigonal Se.", "Our list of phases has no other structure of this formula, so none was compared."], "values": {"band_gap_eV": 1.79, "band_gap_with_spin_orbit_eV": 1.67, "gap_type": "direct", "valence_top_at": "Γ", "conduction_bottom_at": "Γ", "bowing_at_this_x_eV": 0.39, "end_members_gaps_in_this_structure_eV": {"CdSe": 1.52, "ZnSe": 2.48}, "mixing_energy_meV_per_atom": 9.8, "interaction_parameter_eV_per_shared_site": 0.084, "formation_energy_eV_per_atom": -0.754, "density_g_per_cm3": 5.56, "volume_Å3_per_atom": 25.99, "volume_above_vegards_law_percent": -0.3, "mean_nearest_neighbour_distances_Å": {"Cd–Se": 2.63, "Zn–Se": 2.46}}, "structure": {"cell": {"a": 5.924}, "sites": [[{"Cd": 0.629, "Zn": 0.371}, "4a", 0, 0, 0], ["Se", "4c", 0.25, 0.25, 0.25]], "relaxed_in": "r²SCAN+rVV10", "starting_structure": "one between the relaxed CdSe and ZnSe, both begun in the structure of CdSe, which is a calculated one from the Materials Project"}, "ground_state": {"method": "r²SCAN+rVV10", "program": "dft", "energy_above_hull_meV_per_atom": 10}, "notes_on_the_results": {"notes": ["The structure is the supercell's average, in CdSe's symmetry, and the atoms lie up to 0.32 Å from its sites. A learned potential took the relaxation's first steps, and DFT finished it."]}, "run_times": {"this_property": ["r²SCAN+rVV10 single point, 6 runs (2 atoms): from 4 s (9×9×9 k-mesh) to 6 s (280 k-points) on 4 vCPUs, summing to 30 s.", "r²SCAN+rVV10 relaxation, 2 runs (2 atoms, 4 steps): 5 s (7×7×7 k-mesh) and 6 s (6×6×6 k-mesh) on 4 vCPUs.", "r²SCAN+rVV10 relaxation (70 atoms, 2×2×2 k-mesh, 4 steps): 1.9 min on 16 vCPUs (AMD EPYC).", "r²SCAN+rVV10 single point with band energies, 6 runs (2 atoms): from 4 s (6×6×6 k-mesh, bands at 45 k-points) to 4 s (35 k-points, bands at 2 k-points) on 4 vCPUs, summing to 24 s.", "r²SCAN+rVV10 single point with band energies (70 atoms, 1 k-point, bands at 1 k-point): 20 s on 16 vCPUs (AMD EPYC).", "The learned potential PET-MAD, first guess at the structure, which DFT may not use (2 atoms): 14 s on 4 vCPUs (AMD EPYC).", "The learned potential PET-MAD, relaxations of the shaken end members, with the choice of their supercell (70 atoms): 42 s on 4 vCPUs (AMD EPYC).", "HSE06 single point with band energies, 4 runs (2 atoms, bands at 2 k-points): from 7 s (35 k-points) to 11 s (7×7×7 k-mesh) on 16 vCPUs (AMD EPYC), summing to 36 s.", "icet and the learned potential PET-MAD, search for a special quasirandom structure, and its relaxation to start DFT from (70 atoms): 39 s on 4 vCPUs (AMD EPYC).", "r²SCAN+rVV10+SOC single point with band energies, 2 runs (2 atoms, 35 k-points, bands at 2 k-points): 7 s each on 4 vCPUs (AMD EPYC).", "HSE06 single point with unfolded bands (70 atoms, 1 k-point, bands at 1 k-point): 18 min on 16 vCPUs (AMD EPYC).", "Together these used 5.8 vCPU-hours.", "Its runs, timed or not, include those on its pure end members."]}}